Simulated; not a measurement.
{"formula": "RbCeIn2I6", "space_group": "R3", "property": "effective masses", "method": {"name": "r²SCAN+U without spin–orbit coupling or phonons, as the bare bands' conductivity masses, averaged over each edge's carriers at 300 K", "program": "The DFT code and BoltzTraP2 26.3.1", "known_error": "We have no test on magnets or on bands as narrow as its electrons', whose masses depend strongly on the functional and the U, and whose real carriers often hop as small polarons."}, "notes": ["A carrier's mass is the harmonic mean over directions.", "The distance to the next band is the least at one k-point, among the states within 0.1 eV of the edge.", "A density-of-states mass is that of one band with both spins which would hold as many carriers.", "Spin–orbit coupling on its heavy atoms can change the masses markedly.", "The moments are held in their order, which a real crystal may have lost at 300 K. Another order, even of nearly the same energy, can halve or double a heavy mass.", "Values are capped at 50 mₑ. A heavier mass is only rough, and the interpolation's noise can make it far too light.", "These masses can depend strongly on the U, and with the same U two codes differed by a quarter in one of our tests. Real carriers in such a crystal may hop as small polarons, which are left out.", "Coordinates of k are in the reciprocal axes of the conventional cell.", "The remaining notes are on the crystal's structure and ground state.", "In our tests on UO₂, CeO₂ and CeF₃, the gap in r²SCAN+U was about 1 to 3 eV too narrow (against the measured gaps in Chen and Kaltsoyannis, J. Phys. Chem. C 126, 11426, 2022; Lukens et al., Chemical Science, 2023; and Itoh et al., Journal of Luminescence, 2009).", "r²SCAN+U can choose the wrong magnetic order, or give one to a crystal that really has none."], "caution": "Some of these results are doubtful; see the notes after them.", "structure": {"cell": {"a": 8.736, "c": 22.638}, "sites": [["Rb", "3a", 0, 0, 0], ["Ce", "3a", 0, 0, 0.4862], ["In", "3a", 0, 0, 0.2904], ["In", "3a", 0, 0, 0.8032], ["I", "9b", 0.0137, 0.38, 0.227], ["I", "9b", 0.0255, 0.7319, 0.3968]], "relaxed_in": "r²SCAN+U (U = 1 eV on Ce)", "starting_structure": "a calculated one from the Alexandria database"}, "values": {"electron_mass_mₑ": "over 50", "electron_density_of_states_mass_mₑ": 29, "effective_density_of_conduction_states_at_300_K_per_cm3": 3.9e+21, "conduction_bottom_at": "zone-boundary point k = (0.5, 0, 0.5)", "distance_to_the_next_conduction_band_of_its_spin_eV": 0.0, "distance_to_the_conduction_bottom_of_the_other_spin_eV": 0.89, "hole_mass_mₑ": 0.86, "hole_masses_by_direction_mₑ": {"in the ab plane": 0.78, "along c": 1.1}, "hole_density_of_states_mass_mₑ": 0.76, "effective_density_of_valence_states_at_300_K_per_cm3": 1.7e+19, "valence_top_at": "Γ", "distance_to_the_next_valence_band_of_its_spin_eV": 0.45, "distance_to_the_valence_top_of_the_other_spin_eV": 0.01}, "ground_state": {"method": "r²SCAN+U", "program": "dft", "energy_above_hull_meV_per_atom": 39, "magnetic_order": "ferromagnetic", "kind_of_order_is_decided_in_this_method": false}, "notes_on_the_results": {"notes": ["Electrons, whose edge lies at the zone-boundary point k = (0.5, 0, 0.5): 590 mₑ in all directions. Their density-of-states mass, that of one band with both spins which would hold as many carriers as all their valleys do, is 28.8 mₑ. At the edge's own wavevector, the next band of its spin lies 0.01 eV higher. Among the states within 0.1 eV of the edge, that vertical distance falls to zero. The other spin's edge lies about 0.89 eV higher.", "The gap of these bands, 1.56 eV, is well under HSE06's, 2.97, so their edges may be other states than the real ones, or have other shapes.", "The conduction band may be cerium's 4f, which r²SCAN misplaces.", "The interpolation failed our checks on a uniform k-mesh of 125 points, so these masses are from one of 324, with any finer points near the band edges.", "The remaining notes are on the crystal's structure and ground state.", "The magnetic order is undecided, since the lowest states are too close to rank with confidence. The spins lie 8.7 Å or more apart and hardly couple, so they would be paramagnetic at all but the lowest temperatures."]}, "run_times": {"this_property": ["r²SCAN+U single point with band energies, 10 runs (10 atoms, 128 k-points, spin-polarised): from 3.6 min (bands at 23 k-points) to 8.8 min (bands at 320 k-points) on 16 vCPUs (Intel Xeon), summing to 65 min.", "BoltzTraP2, band interpolation and Boltzmann transport, 2 runs (10 atoms, 5 bands): 3 s (145 irreducible k-points) and 6 s (459 irreducible k-points) on 4 vCPUs (AMD EPYC).", "Together these used 17 vCPU-hours."]}}